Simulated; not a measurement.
{"material": "YRh₂ on GaAs(001)", "family": "metallic compounds on III–V and II–VI semiconductors", "design": {"semiconductor": "GaAs", "face": "(001)", "contact": "YRh2"}, "name": "YRh₂ on GaAs(001)", "semiconductor": "GaAs", "semiconductor_face": "(001)", "contact": "YRh2", "contact_structure": "relaxed from COD 1537870", "contact_space_group": "Fd-3m", "spin": "none, so any magnetic order is left out", "terminating_element": null, "segregated_element": null, "method": "Periodic cells of alternating semiconductor and contact, each with two interfaces and its own orientation of the contact, which takes the strain. The learned potential PET-MAD chose each cell's endings and arrangement. Our DFT code then relaxed all but the semiconductor's middle in r²SCAN (PAW, 480 eV). A barrier joins r²SCAN's Fermi level to the bulk's HSE06 band edges through the electrostatic potential in that middle, with spin–orbit coupling in the valence edge. It and the interface energy are means of the cell's two interfaces. The interface energy is against the bulk semiconductor and the strained contact, whose strain energy is the learned potential's, at the chemical potentials given, which are in the middle of any range that is left free, and against the pure element for any added atoms. That with no reservoir has each cell at the potentials that favour it least, of those that the two crystals allow. A relaxation has settled once its forces are under 0.12 eV/Å and the next step promises under 0.03 eV, or once they are under 0.35 eV/Å and two steps have gained under 0.03 eV.", "check_against_measurements": {"summary": "This method failed its comparison with measurements on such contacts. Against 47 published barriers of cleanly laid contacts on III–V crystals, nearly all pure metals and two on an antimony-covered face, it was 0.30 eV off (root mean square), and 0.19 eV too low on average. The difference between two contacts on one crystal was 0.22 eV off, which is worse than the 0.17 eV of predicting none, though the difference between two semiconductors under one metal did beat that. These compounds, the ordered alloys and interface energies are unchecked. So these values are this method's, and aren't known to be a real contact's.", "properties": {}}, "notes": ["arsenic's chemical potential is against its layers as r²SCAN relaxed them, which lie much further apart than in grey arsenic", "every interface is clean and at 0 K; the search lets the outer 3 to 4 Å of each crystal mix, which for a reactive metal can take up most or all of the contact, as that may be only 11 Å thick", "the search is short and can miss the lowest arrangement, and the barriers have no image lowering or band bending", "the k-mesh is shifted to leave out the zone's centre, so states at a band's very edge aren't sampled; a negative barrier means that the Fermi level lies in the band, and its size is rough", "VASP supplied the band edges' small steps from the k-mesh to the true extrema, and the spin–orbit shift"], "caution": "Some of these results are doubtful; see the notes after them.", "electron_barrier_eV": 0.36, "hole_barrier_eV": 0.87, "hse06_band_gap_eV": 1.23, "interface_energy_J_per_m2": 0.03, "interface_energy_with_no_reservoir_J_per_m2": 0.83, "values_are": "means over the cells", "cells_without_a_result": 0, "barrier_standard_error_eV": 0.13, "barrier_standard_error_is": "from the difference between a cell's two interfaces", "chemical_potentials_against_the_elements_eV": {"Ga": -0.45, "As": -0.45, "Y": -1.18, "Rh": -0.59}, "cells": [{"contact_face": "(311)", "contact_strains_percent": [7.0, -3.3], "area_angstrom2": 48.2, "formula": "As27Ga24Rh20Y14", "electron_barrier_eV": 0.34, "hole_barrier_eV": 0.89, "interface_energy_J_per_m2": 0.01, "rough_electron_barriers_at_the_semiconductors_upper_and_lower_faces_from_the_field_in_its_middle_eV": [0.08, 0.59], "k_mesh": [6, 4, 1], "largest_force_eV_per_angstrom": 0.118, "relaxation_settled": true, "thickest_mixed_layer_angstrom": 2.0, "contact_atoms": 34, "contact_atoms_over_3.6_angstrom_from_the_semiconductors": 17, "structure_from_the_learned_potential": {"lattice_angstrom": [[4.01, 4.01, 0.0], [-8.019, 4.01, 0.0], [4.199, -1.633, 36.695]], "species": ["Y", "Rh", "Rh", "Rh", "Y", "Rh", "Y", "Rh", "Rh", "Rh", "Y", "As", "As", "As", "Ga", "Ga", "Y", "Ga", "As", "As", "As", "Ga", "Ga", "Ga", "As", "As", "As", "Ga", "Ga", "Ga", "As", "As", "As", "Ga", "Ga", "Ga", "As", "As", "As", "Ga", "Ga", "Ga", "As", "As", "As", "Ga", "Ga", "Ga", "As", "As", "As", "Ga", "Ga", "Ga", "As", "As", "As", "Ga", "Ga", "Ga", "Y", "Y", "As", "As", "As", "Y", "Rh", "Y", "Rh", "Rh", "Rh", "Y", "Rh", "Y", "Rh", "Rh", "Rh", "Y", "Rh", "Y", "Rh", "Rh", "Rh", "Y", "Rh"], "cartesian_positions_angstrom": [[0.233, 3.137, -15.658], [-4.918, 6.266, -15.341], [-2.853, 2.258, -15.323], [-6.854, 4.212, -15.282], [-2.037, 5.37, -15.164], [2.825, 4.651, -14.337], [-4.463, 3.796, -13.489], [0.387, 4.937, -13.101], [-3.695, 6.883, -12.912], [-1.69, 2.927, -12.744], [1.148, 1.987, -12.748], [-1.783, 5.322, -12.218], [2.506, 4.558, -11.97], [-4.598, 5.287, -11.032], [-2.723, 7.221, -10.714], [-0.694, 2.673, -10.418], [-3.723, 2.275, -10.207], [1.625, 2.154, -9.593], [-1.819, 4.225, -8.735], [1.982, 4.287, -8.545], [-6.098, 3.991, -8.465], [-3.858, 3.981, -7.161], [-0.0, 3.995, -7.086], [3.903, 4.002, -7.049], [-4.023, 5.974, -5.71], [0.01, 2.003, -5.661], [-4.002, 2.005, -5.684], [-2.005, 2.005, -4.253], [-2.005, 6.015, -4.253], [-6.015, 6.015, -4.253], [-2.005, 4.01, -2.835], [-6.015, 4.01, -2.835], [2.005, 4.01, -2.835], [0.0, 0.0, -1.418], [0.0, 4.01, -1.418], [-4.01, 4.01, -1.418], [0.0, 2.005, 0.0], [0.0, 6.015, 0.0], [-4.01, 6.015, 0.0], [-2.005, 6.015, 1.418], [2.005, 2.005, 1.418], [-2.005, 2.005, 1.418], [-6.015, 4.01, 2.835], [2.005, 4.01, 2.835], [-2.005, 4.01, 2.835], [0.0, 4.01, 4.253], [-4.01, 4.01, 4.253], [0.0, 0.0, 4.253], [0.001, 6.011, 5.723], [-4.031, 6.023, 5.684], [0.014, 1.997, 5.668], [1.986, 2.023, 7.095], [-2.054, 6.041, 7.098], [-1.948, 2.007, 7.092], [2.094, 4.004, 8.548], [-2.025, 4.03, 8.551], [-5.952, 4.019, 8.656], [0.059, 4.507, 9.773], [-3.961, 7.118, 9.798], [-3.897, 3.159, 9.955], [-6.009, 5.541, 11.35], [-2.033, 5.631, 11.606], [-0.374, 3.077, 11.806], [-4.183, 7.534, 12.35], [-3.931, 3.691, 12.561], [1.449, 5.015, 12.808], [-6.196, 4.093, 13.602], [-1.276, 3.519, 14.552], [-4.6, 2.315, 14.546], [1.426, 2.446, 14.735], [-0.47, 0.551, 14.746], [-3.792, 5.707, 14.832], [1.172, 4.907, 15.762], [-6.142, 4.091, 16.597], [-3.299, 3.227, 16.825], [2.749, 3.228, 16.908], [-1.271, 5.224, 16.874], [-0.319, 2.31, 17.305], [-3.609, 5.583, 17.962], [1.133, 4.851, 18.756], [-3.949, 7.924, 19.145], [-2.038, 3.881, 19.129], [-5.952, 5.908, 19.13], [-5.09, 3.01, 19.396], [-0.302, 2.291, 20.238]]}, "structure_relaxed_in_r2scan": {"lattice_angstrom": [[4.01, 4.01, 0.0], [-8.019, 4.01, 0.0], [4.183, -1.655, 36.734]], "species": ["Y", "Rh", "Rh", "Rh", "Y", "Rh", "Y", "Rh", "Rh", "Rh", "Y", "As", "As", "As", "Ga", "Ga", "Y", "Ga", "As", "As", "As", "Ga", "Ga", "Ga", "As", "As", "As", "Ga", "Ga", "Ga", "As", "As", "As", "Ga", "Ga", "Ga", "As", "As", "As", "Ga", "Ga", "Ga", "As", "As", "As", "Ga", "Ga", "Ga", "As", "As", "As", "Ga", "Ga", "Ga", "As", "As", "As", "Ga", "Ga", "Ga", "Y", "Y", "As", "As", "As", "Y", "Rh", "Y", "Rh", "Rh", "Rh", "Y", "Rh", "Y", "Rh", "Rh", "Rh", "Y", "Rh", "Y", "Rh", "Rh", "Rh", "Y", "Rh"], "cartesian_positions_angstrom": [[0.231, 3.165, -15.632], [-4.934, 6.283, -15.378], [-2.861, 2.289, -15.377], [-6.828, 4.266, -15.331], [-2.037, 5.425, -15.155], [2.844, 4.668, -14.336], [-4.463, 3.846, -13.531], [0.356, 4.967, -13.163], [-3.722, 6.887, -12.925], [-1.713, 2.948, -12.729], [1.1, 1.998, -12.7], [-1.797, 5.34, -12.233], [2.453, 4.577, -11.967], [-4.603, 5.285, -11.026], [-2.752, 7.22, -10.722], [-0.739, 2.672, -10.383], [-3.735, 2.206, -10.246], [1.615, 2.186, -9.592], [-1.81, 4.231, -8.674], [1.997, 4.294, -8.486], [-6.097, 4.006, -8.462], [-3.876, 3.974, -7.186], [0.012, 3.975, -7.054], [3.925, 3.98, -7.03], [-4.02, 5.953, -5.689], [0.014, 1.982, -5.631], [-4.002, 2.004, -5.673], [-2.005, 2.005, -4.253], [-2.005, 6.015, -4.253], [-6.015, 6.015, -4.253], [-2.005, 4.01, -2.835], [-6.015, 4.01, -2.835], [2.005, 4.01, -2.835], [0.0, 0.0, -1.418], [0.0, 4.01, -1.418], [-4.01, 4.01, -1.418], [0.0, 2.005, 0.0], [0.0, 6.015, 0.0], [-4.01, 6.015, 0.0], [-2.005, 6.015, 1.418], [2.005, 2.005, 1.418], [-2.005, 2.005, 1.418], [-6.015, 4.01, 2.835], [2.005, 4.01, 2.835], [-2.005, 4.01, 2.835], [0.0, 4.01, 4.253], [-4.01, 4.01, 4.253], [0.0, 0.0, 4.253], [-0.008, 6.007, 5.703], [-4.039, 6.022, 5.671], [0.022, 1.995, 5.646], [1.984, 2.011, 7.107], [-2.064, 6.025, 7.098], [-1.949, 1.997, 7.058], [2.097, 4.013, 8.512], [-2.028, 3.993, 8.503], [-5.943, 4.002, 8.632], [0.042, 4.486, 9.73], [-3.959, 7.094, 9.754], [-3.881, 3.119, 9.922], [-6.033, 5.538, 11.363], [-2.022, 5.678, 11.652], [-0.351, 3.136, 11.77], [-4.161, 7.555, 12.292], [-3.925, 3.673, 12.511], [1.475, 5.007, 12.824], [-6.184, 4.15, 13.618], [-1.257, 3.526, 14.54], [-4.603, 2.321, 14.562], [1.388, 2.476, 14.82], [-0.504, 0.49, 14.743], [-3.826, 5.722, 14.762], [1.186, 4.96, 15.783], [-6.143, 4.069, 16.588], [-3.292, 3.272, 16.843], [2.738, 3.211, 16.936], [-1.262, 5.219, 16.891], [-0.33, 2.296, 17.312], [-3.573, 5.626, 17.983], [1.122, 4.851, 18.759], [-3.974, 7.922, 19.173], [-2.06, 3.897, 19.14], [-5.921, 5.92, 19.151], [-5.104, 3.025, 19.451], [-0.284, 2.315, 20.212]]}}, {"contact_face": "(111)", "contact_strains_percent": [7.0, 2.9], "area_angstrom2": 80.4, "formula": "As46Ga44Rh36Y23", "electron_barrier_eV": 0.57, "hole_barrier_eV": 0.66, "interface_energy_J_per_m2": 0.11, "k_mesh": [6, 2, 1], "largest_force_eV_per_angstrom": 0.086, "relaxation_settled": true, "thickest_mixed_layer_angstrom": 1.0, "contact_atoms": 59, "contact_atoms_over_3.6_angstrom_from_the_semiconductors": 36, "structure_from_the_learned_potential": {"lattice_angstrom": [[4.01, 4.01, 0.0], [-12.029, 8.019, 0.0], [6.086, -2.058, 39.268]], "species": ["Y", "Y", "Y", "Rh", "Rh", "Rh", "Rh", "Rh", "Rh", "Rh", "Rh", "Rh", "Y", "Y", "Y", "As", "Ga", "Ga", "Ga", "Y", "Ga", "As", "As", "As", "As", "As", "Ga", "Ga", "Ga", "Ga", "Ga", "As", "As", "As", "As", "As", "Ga", "Ga", "Ga", "Ga", "Ga", "As", "As", "As", "As", "As", "Ga", "Ga", "Ga", "Ga", "Ga", "As", "As", "As", "As", "As", "Ga", "Ga", "Ga", "Ga", "Ga", "As", "As", "As", "As", "As", "Ga", "Ga", "Ga", "Ga", "Ga", "As", "As", "As", "As", "As", "Ga", "Ga", "Ga", "Ga", "Ga", "As", "As", "As", "As", "As", "Ga", "Ga", "Ga", "Ga", "Ga", "As", "As", "As", "As", "As", "Ga", "Ga", "Ga", "Ga", "Y", "As", "As", "Ga", "As", "As", "As", "Y", "Y", "Y", "Rh", "Rh", "Rh", "Y", "Y", "Y", "Rh", "Rh", "Rh", "Rh", "Rh", "Rh", "Rh", "Rh", "Rh", "Y", "Y", "Y", "Rh", "Rh", "Rh", "Y", "Y", "Y", "Rh", "Rh", "Rh", "Rh", "Rh", "Rh", "Rh", "Rh", "Rh", "Y", "Y", "Y", "Rh", "Rh", "Rh"], "cartesian_positions_angstrom": [[-1.222, 1.267, -17.092], [-7.935, 7.946, -16.943], [-2.606, 6.572, -16.943], [-7.297, 5.253, -15.398], [-8.577, 10.706, -15.398], [0.076, 5.913, -15.358], [0.775, 3.305, -15.33], [-4.564, 4.489, -15.347], [-10.547, 8.62, -15.305], [-5.901, 9.923, -15.25], [-5.165, 7.298, -15.158], [-1.966, 3.96, -15.104], [-1.365, 1.454, -13.915], [-7.752, 7.801, -13.7], [-2.395, 6.684, -13.675], [-5.738, 5.568, -13.568], [-7.09, 11.111, -13.417], [-4.711, 8.845, -13.301], [-0.288, 4.29, -13.272], [1.953, 2.154, -13.121], [-3.445, 3.934, -13.071], [-0.02, 6.064, -11.524], [-3.909, 6.007, -11.39], [-7.904, 9.76, -11.394], [-0.141, 2.061, -11.366], [-8.083, 6.186, -11.333], [-5.981, 5.948, -10.021], [1.981, 2.003, -9.948], [-2.074, 2.032, -9.915], [-2.005, 6.038, -9.906], [-5.988, 9.994, -9.87], [-5.996, 7.955, -8.531], [1.99, 4.011, -8.533], [-5.989, 4.018, -8.503], [-2.004, 4.021, -8.502], [-10.046, 8.024, -8.51], [-8.006, 8.009, -7.107], [-4.006, 8.012, -7.096], [-0.013, 0.008, -7.086], [-0.003, 3.993, -7.084], [-4.004, 4.027, -7.072], [-0.003, 2.0, -5.668], [-8.023, 6.01, -5.681], [-8.02, 10.018, -5.688], [0.004, 6.01, -5.681], [-4.004, 6.021, -5.663], [-6.015, 10.024, -4.253], [-2.005, 6.015, -4.253], [-6.015, 6.015, -4.253], [2.005, 2.005, -4.253], [-2.005, 2.005, -4.253], [-10.024, 8.019, -2.835], [-6.015, 4.01, -2.835], [-6.015, 8.019, -2.835], [2.005, 4.01, -2.835], [-2.005, 4.01, -2.835], [-4.01, 8.019, -1.418], [0.0, 4.01, -1.418], [-4.01, 4.01, -1.418], [-8.019, 8.019, -1.418], [0.0, 0.0, -1.418], [-8.019, 6.015, 0.0], [0.0, 6.015, 0.0], [-4.01, 6.015, 0.0], [-8.019, 10.024, 0.0], [0.0, 2.005, 0.0], [-2.005, 6.015, 1.418], [2.005, 2.005, 1.418], [-2.005, 2.005, 1.418], [-6.015, 6.015, 1.418], [-6.015, 10.024, 1.418], [-2.005, 8.019, 2.835], [2.005, 4.01, 2.835], [-2.005, 4.01, 2.835], [-6.015, 8.019, 2.835], [-10.024, 8.019, 2.835], [0.0, 4.01, 4.253], [-8.019, 8.019, 4.253], [0.0, 0.0, 4.253], [-4.01, 4.01, 4.253], [-4.01, 8.019, 4.253], [-0.017, 6.026, 5.726], [-7.998, 10.017, 5.643], [0.005, 2.025, 5.657], [-4.015, 5.997, 5.701], [-8.04, 6.005, 5.654], [-9.998, 10.012, 7.023], [-6.019, 9.995, 7.08], [-1.975, 2.128, 7.099], [-6.057, 5.957, 7.079], [-2.038, 6.019, 7.196], [2.225, 4.034, 8.353], [-6.157, 7.98, 8.468], [-10.004, 8.017, 8.478], [-2.084, 8.046, 8.599], [-2.029, 4.008, 8.725], [0.257, 3.925, 9.66], [-4.193, 8.144, 9.843], [-7.932, 11.919, 9.941], [-8.092, 8.027, 9.979], [-4.263, 3.962, 10.781], [0.647, 1.994, 11.247], [-8.428, 6.019, 11.424], [-1.576, 3.144, 11.672], [-7.948, 9.992, 11.57], [0.562, 5.355, 11.717], [-4.112, 6.59, 11.79], [-6.678, 7.526, 12.986], [3.184, 4.295, 13.066], [-1.873, 5.738, 13.29], [-6.133, 10.323, 13.189], [0.228, 3.422, 13.407], [-4.816, 4.866, 13.462], [-9.659, 9.191, 13.908], [-3.706, 8.506, 13.962], [-2.84, 2.675, 14.332], [-7.389, 11.347, 15.44], [-8.666, 6.859, 15.447], [-0.123, 1.957, 15.565], [1.909, 3.892, 15.573], [-5.974, 6.103, 15.531], [-1.388, 7.386, 15.634], [-0.685, 4.626, 15.654], [-6.553, 8.819, 15.497], [-3.422, 5.302, 15.684], [-9.32, 9.382, 17.142], [-4.04, 8.018, 17.164], [-2.686, 2.654, 17.405], [-7.135, 7.211, 17.575], [-1.832, 5.769, 17.705], [-0.443, 0.403, 17.639], [-6.245, 10.326, 18.078], [-4.979, 4.944, 18.164], [0.428, 3.543, 18.16], [-5.594, 7.636, 19.695], [-0.296, 6.247, 19.785], [-10.931, 8.957, 19.772], [-7.605, 5.613, 19.694], [-2.267, 4.269, 19.835], [-8.942, 10.944, 19.768], [-8.276, 8.287, 19.68], [-2.937, 6.952, 19.782], [-1.579, 1.571, 19.8], [-6.276, 10.336, 21.352], [-4.917, 4.947, 21.369], [0.411, 3.597, 21.387], [-4.131, 8.093, 21.84], [-2.818, 2.643, 21.87], [-9.256, 9.416, 21.868]]}, "structure_relaxed_in_r2scan": {"lattice_angstrom": [[4.01, 4.01, 0.0], [-12.029, 8.019, 0.0], [6.094, -2.076, 39.22]], "species": ["Y", "Y", "Y", "Rh", "Rh", "Rh", "Rh", "Rh", "Rh", "Rh", "Rh", "Rh", "Y", "Y", "Y", "As", "Ga", "Ga", "Ga", "Y", "Ga", "As", "As", "As", "As", "As", "Ga", "Ga", "Ga", "Ga", "Ga", "As", "As", "As", "As", "As", "Ga", "Ga", "Ga", "Ga", "Ga", "As", "As", "As", "As", "As", "Ga", "Ga", "Ga", "Ga", "Ga", "As", "As", "As", "As", "As", "Ga", "Ga", "Ga", "Ga", "Ga", "As", "As", "As", "As", "As", "Ga", "Ga", "Ga", "Ga", "Ga", "As", "As", "As", "As", "As", "Ga", "Ga", "Ga", "Ga", "Ga", "As", "As", "As", "As", "As", "Ga", "Ga", "Ga", "Ga", "Ga", "As", "As", "As", "As", "As", "Ga", "Ga", "Ga", "Ga", "Y", "As", "As", "Ga", "As", "As", "As", "Y", "Y", "Y", "Rh", "Rh", "Rh", "Y", "Y", "Y", "Rh", "Rh", "Rh", "Rh", "Rh", "Rh", "Rh", "Rh", "Rh", "Y", "Y", "Y", "Rh", "Rh", "Rh", "Y", "Y", "Y", "Rh", "Rh", "Rh", "Rh", "Rh", "Rh", "Rh", "Rh", "Rh", "Y", "Y", "Y", "Rh", "Rh", "Rh"], "cartesian_positions_angstrom": [[-1.25, 1.27, -17.051], [-7.938, 7.917, -16.912], [-2.605, 6.58, -16.902], [-7.325, 5.221, -15.424], [-8.58, 10.674, -15.402], [0.096, 5.92, -15.365], [0.769, 3.282, -15.316], [-4.566, 4.484, -15.326], [-10.592, 8.631, -15.35], [-5.915, 9.924, -15.25], [-5.205, 7.306, -15.171], [-1.986, 3.971, -15.074], [-1.429, 1.468, -13.838], [-7.781, 7.8, -13.679], [-2.349, 6.718, -13.646], [-5.79, 5.594, -13.607], [-7.092, 11.139, -13.429], [-4.736, 8.84, -13.312], [-0.302, 4.291, -13.255], [1.938, 2.152, -13.139], [-3.438, 3.978, -13.024], [-0.005, 6.068, -11.51], [-3.878, 6.015, -11.377], [-7.927, 9.81, -11.392], [-0.118, 2.088, -11.331], [-8.074, 6.114, -11.336], [-5.975, 5.943, -10.024], [2.002, 2.011, -9.939], [-2.066, 2.028, -9.901], [-1.987, 6.015, -9.894], [-5.992, 10.003, -9.882], [-6.003, 7.957, -8.537], [1.993, 4.011, -8.517], [-5.979, 4.013, -8.499], [-1.994, 4.013, -8.48], [-10.043, 8.026, -8.511], [-8.009, 8.004, -7.111], [-4.006, 8.011, -7.108], [-0.007, 0.009, -7.087], [0.006, 3.989, -7.073], [-4.002, 4.024, -7.067], [0.001, 1.996, -5.658], [-8.022, 6.007, -5.68], [-8.02, 10.017, -5.686], [0.004, 6.01, -5.672], [-4.005, 6.025, -5.662], [-6.015, 10.024, -4.253], [-2.005, 6.015, -4.253], [-6.015, 6.015, -4.253], [2.005, 2.005, -4.253], [-2.005, 2.005, -4.253], [-10.024, 8.019, -2.835], [-6.015, 4.01, -2.835], [-6.015, 8.019, -2.835], [2.005, 4.01, -2.835], [-2.005, 4.01, -2.835], [-4.01, 8.019, -1.418], [0.0, 4.01, -1.418], [-4.01, 4.01, -1.418], [-8.019, 8.019, -1.418], [0.0, 0.0, -1.418], [-8.019, 6.015, 0.0], [0.0, 6.015, 0.0], [-4.01, 6.015, 0.0], [-8.019, 10.024, 0.0], [0.0, 2.005, 0.0], [-2.005, 6.015, 1.418], [2.005, 2.005, 1.418], [-2.005, 2.005, 1.418], [-6.015, 6.015, 1.418], [-6.015, 10.024, 1.418], [-2.005, 8.019, 2.835], [2.005, 4.01, 2.835], [-2.005, 4.01, 2.835], [-6.015, 8.019, 2.835], [-10.024, 8.019, 2.835], [0.0, 4.01, 4.253], [-8.019, 8.019, 4.253], [0.0, 0.0, 4.253], [-4.01, 4.01, 4.253], [-4.01, 8.019, 4.253], [-0.021, 6.027, 5.706], [-8.0, 10.018, 5.64], [0.007, 2.022, 5.649], [-4.015, 6.006, 5.691], [-8.032, 6.004, 5.656], [-10.002, 10.009, 7.025], [-6.019, 9.999, 7.08], [-1.98, 2.127, 7.08], [-6.046, 5.956, 7.086], [-2.035, 6.023, 7.179], [2.194, 4.036, 8.348], [-6.143, 7.98, 8.47], [-10.017, 8.019, 8.478], [-2.057, 8.044, 8.599], [-2.045, 4.022, 8.671], [0.218, 3.929, 9.666], [-4.174, 8.161, 9.847], [-7.958, 11.937, 9.934], [-8.095, 8.033, 9.974], [-4.221, 3.948, 10.799], [0.688, 1.992, 11.238], [-8.456, 6.032, 11.427], [-1.513, 3.174, 11.69], [-7.954, 10.006, 11.535], [0.61, 5.316, 11.738], [-4.111, 6.601, 11.789], [-6.674, 7.526, 12.993], [3.198, 4.306, 13.077], [-1.862, 5.74, 13.292], [-6.168, 10.313, 13.219], [0.277, 3.379, 13.475], [-4.823, 4.873, 13.459], [-9.645, 9.218, 13.898], [-3.686, 8.521, 13.943], [-2.858, 2.678, 14.298], [-7.385, 11.37, 15.459], [-8.635, 6.871, 15.444], [-0.172, 1.926, 15.602], [1.924, 3.902, 15.608], [-5.984, 6.1, 15.569], [-1.382, 7.384, 15.659], [-0.688, 4.634, 15.644], [-6.54, 8.821, 15.503], [-3.414, 5.3, 15.69], [-9.327, 9.372, 17.132], [-4.03, 8.023, 17.144], [-2.718, 2.64, 17.388], [-7.119, 7.253, 17.582], [-1.867, 5.728, 17.7], [-0.442, 0.382, 17.661], [-6.238, 10.305, 18.078], [-4.984, 4.943, 18.169], [0.417, 3.512, 18.146], [-5.59, 7.631, 19.696], [-0.306, 6.258, 19.745], [-10.928, 8.933, 19.757], [-7.606, 5.618, 19.667], [-2.263, 4.28, 19.814], [-8.967, 10.936, 19.752], [-8.29, 8.289, 19.675], [-2.926, 6.972, 19.753], [-1.566, 1.578, 19.769], [-6.285, 10.331, 21.374], [-4.933, 4.925, 21.354], [0.417, 3.579, 21.366], [-4.146, 8.096, 21.804], [-2.838, 2.6, 21.813], [-9.234, 9.443, 21.838]]}}, {"contact_face": "(100)", "contact_strains_percent": [7.0, 7.0], "area_angstrom2": 64.3, "formula": "As34Ga32Rh26Y17", "electron_barrier_eV": 0.17, "hole_barrier_eV": 1.06, "interface_energy_J_per_m2": -0.04, "rough_electron_barriers_at_the_semiconductors_upper_and_lower_faces_from_the_field_in_its_middle_eV": [-0.11, 0.45], "k_mesh": [4, 4, 1], "largest_force_eV_per_angstrom": 0.093, "relaxation_settled": true, "thickest_mixed_layer_angstrom": 2.7, "contact_atoms": 43, "contact_atoms_over_3.6_angstrom_from_the_semiconductors": 22, "structure_from_the_learned_potential": {"lattice_angstrom": [[8.019, 0.0, 0.0], [0.0, 8.019, 0.0], [2.041, -2.904, 35.647]], "species": ["Y", "Y", "Rh", "Rh", "Rh", "Rh", "Y", "Y", "As", "As", "Rh", "Rh", "As", "As", "Y", "Ga", "Ga", "Ga", "Ga", "As", "As", "As", "As", "Ga", "Ga", "Ga", "Ga", "As", "As", "As", "As", "Ga", "Ga", "Ga", "Ga", "As", "As", "As", "As", "Ga", "Ga", "Ga", "Ga", "As", "As", "As", "As", "Ga", "Ga", "Ga", "Ga", "As", "As", "As", "As", "Ga", "Ga", "Ga", "Ga", "As", "As", "As", "As", "Ga", "Ga", "Ga", "Ga", "As", "As", "As", "As", "Y", "Y", "Ga", "Ga", "Ga", "Ga", "As", "As", "Y", "Y", "Rh", "Rh", "Rh", "Rh", "Y", "Y", "Rh", "Rh", "Rh", "Rh", "Y", "Y", "Rh", "Rh", "Rh", "Rh", "Y", "Y", "Rh", "Rh", "Rh", "Rh", "Y", "Y", "Rh", "Rh", "Rh", "Rh"], "cartesian_positions_angstrom": [[0.749, 5.792, -14.973], [4.928, 1.998, -14.982], [6.082, 4.771, -14.251], [2.03, 0.836, -13.846], [8.006, 2.838, -13.962], [4.042, 6.823, -13.538], [6.974, -0.023, -13.044], [2.789, 3.857, -12.998], [1.712, 6.692, -12.406], [4.012, 1.172, -12.252], [5.788, 2.859, -12.282], [7.858, 4.967, -12.05], [5.314, 5.289, -11.99], [0.195, 2.546, -11.594], [3.818, 7.094, -10.438], [2.181, 1.987, -10.197], [1.111, 5.792, -10.001], [6.083, 2.154, -9.995], [6.66, 5.854, -9.862], [6.012, 0.017, -8.672], [2.114, 3.974, -8.628], [1.849, 8.013, -8.639], [6.061, 3.997, -8.403], [0.112, 3.953, -7.11], [3.937, 8.039, -7.136], [4.012, 4.065, -7.067], [7.959, -0.01, -7.064], [4.005, 6.06, -5.681], [3.999, 2.019, -5.714], [8.03, 5.977, -5.706], [8.026, 1.989, -5.671], [6.015, 2.005, -4.253], [6.015, 6.015, -4.253], [2.005, 2.005, -4.253], [2.005, 6.015, -4.253], [6.015, 4.01, -2.835], [6.015, 0.0, -2.835], [2.005, 4.01, -2.835], [2.005, 0.0, -2.835], [0.0, 0.0, -1.418], [0.0, 4.01, -1.418], [4.01, 0.0, -1.418], [4.01, 4.01, -1.418], [0.0, 2.005, 0.0], [0.0, 6.015, 0.0], [4.01, 2.005, 0.0], [4.01, 6.015, 0.0], [2.005, 6.015, 1.418], [2.005, 2.005, 1.418], [6.015, 6.015, 1.418], [6.015, 2.005, 1.418], [2.005, 0.0, 2.835], [2.005, 4.01, 2.835], [6.015, 0.0, 2.835], [6.015, 4.01, 2.835], [4.01, 4.01, 4.253], [4.01, 0.0, 4.253], [8.019, 4.01, 4.253], [8.019, 0.0, 4.253], [4.012, 6.014, 5.621], [4.014, 2.003, 5.764], [8.024, 6.012, 5.764], [8.02, 2.006, 5.622], [5.863, 5.992, 7.118], [1.853, 1.985, 7.117], [2.165, 6.079, 7.122], [6.174, 2.068, 7.125], [2.052, 4.023, 8.578], [6.059, 0.012, 8.579], [5.962, 3.996, 8.753], [1.952, -0.015, 8.745], [8.012, 5.974, 9.133], [4.001, 1.963, 9.134], [3.316, 6.722, 10.696], [7.33, 2.707, 10.701], [1.977, 3.97, 11.165], [5.994, 7.986, 11.166], [-0.212, 6.183, 11.836], [3.785, 2.161, 11.837], [1.119, 0.823, 12.196], [5.134, 4.826, 12.159], [2.116, 5.933, 12.729], [6.113, 1.932, 12.727], [4.041, 7.874, 12.759], [0.02, 3.879, 12.759], [2.709, 3.275, 14.127], [6.681, 7.241, 14.13], [-0.052, 2.001, 14.674], [3.984, 5.984, 14.678], [2.05, 7.928, 14.7], [6.036, 3.939, 14.714], [4.795, 1.212, 15.61], [0.778, 5.205, 15.616], [5.927, 5.937, 16.559], [1.92, 1.963, 16.454], [4.015, 4.04, 16.542], [-0.021, 8.039, 16.437], [6.992, 3.005, 17.378], [3.094, 6.906, 17.324], [-0.02, 6.026, 18.223], [3.938, 1.972, 18.226], [1.855, 4.032, 18.145], [5.94, 8.13, 18.128], [1.034, 0.862, 18.887], [4.973, 4.914, 19.246], [2.008, 5.955, 20.009], [5.898, 2.018, 20.026], [-0.069, 4.12, 20.052], [4.024, 7.975, 19.998]]}, "structure_relaxed_in_r2scan": {"lattice_angstrom": [[8.019, 0.0, 0.0], [0.0, 8.019, 0.0], [1.799, -2.879, 35.677]], "species": ["Y", "Y", "Rh", "Rh", "Rh", "Rh", "Y", "Y", "As", "As", "Rh", "Rh", "As", "As", "Y", "Ga", "Ga", "Ga", "Ga", "As", "As", "As", "As", "Ga", "Ga", "Ga", "Ga", "As", "As", "As", "As", "Ga", "Ga", "Ga", "Ga", "As", "As", "As", "As", "Ga", "Ga", "Ga", "Ga", "As", "As", "As", "As", "Ga", "Ga", "Ga", "Ga", "As", "As", "As", "As", "Ga", "Ga", "Ga", "Ga", "As", "As", "As", "As", "Ga", "Ga", "Ga", "Ga", "As", "As", "As", "As", "Y", "Y", "Ga", "Ga", "Ga", "Ga", "As", "As", "Y", "Y", "Rh", "Rh", "Rh", "Rh", "Y", "Y", "Rh", "Rh", "Rh", "Rh", "Y", "Y", "Rh", "Rh", "Rh", "Rh", "Y", "Y", "Rh", "Rh", "Rh", "Rh", "Y", "Y", "Rh", "Rh", "Rh", "Rh"], "cartesian_positions_angstrom": [[0.941, 5.74, -14.944], [5.222, 2.113, -15.1], [6.303, 4.766, -14.277], [2.207, 0.724, -13.884], [8.26, 2.818, -13.98], [4.29, 6.636, -13.639], [7.212, -0.007, -13.076], [2.956, 3.673, -12.947], [1.899, 6.584, -12.429], [4.396, 0.973, -12.639], [6.018, 2.828, -12.278], [7.944, 4.989, -11.976], [5.44, 5.214, -11.986], [0.39, 2.552, -11.619], [3.894, 7.291, -10.591], [2.44, 2.142, -9.95], [1.182, 5.867, -9.954], [5.127, 2.259, -10.075], [6.65, 5.897, -9.833], [5.989, 0.085, -8.674], [2.001, 4.048, -8.452], [1.871, 8.037, -8.611], [5.97, 3.987, -8.452], [-0.024, 3.948, -7.082], [3.961, 7.995, -7.169], [3.995, 4.093, -7.04], [7.93, 0.003, -7.106], [4.0, 6.069, -5.637], [4.0, 2.003, -5.707], [8.002, 5.997, -5.687], [8.014, 1.976, -5.647], [6.015, 2.005, -4.253], [6.015, 6.015, -4.253], [2.005, 2.005, -4.253], [2.005, 6.015, -4.253], [6.015, 4.01, -2.835], [6.015, 0.0, -2.835], [2.005, 4.01, -2.835], [2.005, 0.0, -2.835], [0.0, 0.0, -1.418], [0.0, 4.01, -1.418], [4.01, 0.0, -1.418], [4.01, 4.01, -1.418], [0.0, 2.005, 0.0], [0.0, 6.015, 0.0], [4.01, 2.005, 0.0], [4.01, 6.015, 0.0], [2.005, 6.015, 1.418], [2.005, 2.005, 1.418], [6.015, 6.015, 1.418], [6.015, 2.005, 1.418], [2.005, 0.0, 2.835], [2.005, 4.01, 2.835], [6.015, 0.0, 2.835], [6.015, 4.01, 2.835], [4.01, 4.01, 4.253], [4.01, 0.0, 4.253], [8.019, 4.01, 4.253], [8.019, 0.0, 4.253], [4.035, 6.012, 5.609], [4.036, 1.995, 5.749], [8.045, 6.004, 5.746], [8.043, 2.004, 5.602], [5.907, 5.995, 7.109], [1.886, 1.982, 7.104], [2.177, 6.038, 7.11], [6.198, 2.028, 7.113], [2.132, 3.98, 8.56], [6.149, -0.032, 8.568], [5.996, 3.996, 8.713], [1.984, -0.026, 8.704], [8.086, 5.916, 9.29], [4.074, 1.907, 9.227], [3.281, 6.808, 10.71], [7.278, 2.77, 10.715], [1.894, 3.984, 11.166], [5.915, 8.002, 11.181], [-0.292, 6.273, 11.944], [3.684, 2.215, 11.878], [1.034, 0.885, 12.293], [5.067, 4.888, 12.221], [2.08, 5.952, 12.713], [6.036, 1.971, 12.717], [3.978, 7.922, 12.8], [-0.048, 3.933, 12.772], [2.632, 3.38, 14.13], [6.565, 7.352, 14.186], [-0.075, 2.003, 14.657], [3.987, 5.95, 14.669], [2.011, 7.93, 14.743], [5.989, 3.958, 14.727], [4.658, 1.314, 15.594], [0.679, 5.282, 15.576], [5.896, 5.917, 16.594], [1.871, 2.027, 16.43], [3.996, 4.056, 16.584], [-0.061, 8.086, 16.471], [6.973, 2.998, 17.337], [3.093, 6.871, 17.299], [-0.02, 6.047, 18.191], [3.848, 1.992, 18.257], [1.831, 4.077, 18.108], [5.825, 8.156, 18.02], [1.093, 0.906, 18.86], [4.999, 4.891, 19.3], [1.944, 5.976, 19.999], [5.886, 1.976, 19.959], [-0.063, 4.092, 19.978], [4.044, 7.982, 20.008]]}}], "notes_on_the_results": {"notes": ["in cell 1 the two interfaces together are rich in the semiconductor's anions, as the search could choose among a face's endings and add atoms; a real contact with fewer to draw on could have another barrier", "at electron barriers under 0.23 eV the Fermi level is inside r²SCAN's own conduction band, whose electrons may hold the barrier up", "in 2 of its 3 cells the two crystals have mixed, so the interface isn't abrupt: the barrier there is that of the mixed layer found, and not of the contact's own crystal and face, and the interface energy includes the heat of that reaction, as far as this thin cell and short search let it go", "the search could add or remove atoms at the chemical potentials given, as if from a reservoir, and the interface energy includes what that gained; had the two crystals been their only source, with pure elements left over, the same cells would give 0.83 J/m², or less if those elements reacted in turn", "the calculated gap is 0.2 to 0.4 eV narrower than the measured one"]}, "run_times": ["structure search with the learned potential PET-MAD, 3 runs (85 to 149 atoms): 408 to 610 s each on 16 vCPUs (AMD EPYC).", "r²SCAN relaxation in our DFT code, 3 runs (85 to 149 atoms): 96 to 215 s each on 16 vCPUs (AMD EPYC).", "r²SCAN single point in our DFT code (85 atoms): 350 s on 16 vCPUs (AMD EPYC).", "r²SCAN single point in our DFT code (149 atoms): 139 s on 60 vCPUs (AMD EPYC).", "r²SCAN single point in our DFT code (109 atoms): 188 s on 16 vCPUs (AMD EPYC)."]}